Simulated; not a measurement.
{"formula": "Y4NSeS2", "space_group": "P2/m", "property": "electric field gradients and quadrupole couplings", "method": {"name": "r²SCAN", "program": "dft", "known_error": "In our tests on 74 crystals, 83 quadrupole couplings of various elements lay typically 10% from the measured ones, and within 25% four times in five, though small ones can be far off."}, "notes": ["The gradients are for atoms at rest. Vzz is the tensor's principal value of largest size. A coupling is the size of eQVzz/h, for the isotope's tabulated quadrupole moment Q (Stone, IAEA, INDC(NDS)-0833, 2021). A site's number counts its element's sites in the structure's order.", "At Y1, Y2, Se, S1 and S2, a coarser mesh of k-points may change the gradient by up to a quarter, or by 0.04 × 10²¹ V/m² where it is small."], "caution": "Some of these results are doubtful; see the notes after them.", "values": {"sites": {"Y1": {"Vzz_1e21_V_per_m2": 0.79, "asymmetry": 0.92}, "Y2": {"Vzz_1e21_V_per_m2": -0.64, "asymmetry": 0.17}, "N": {"Vzz_1e21_V_per_m2": -0.66, "asymmetry": 0.17, "Vzz_axis": "towards a neighbouring Y", "isotope": "14N", "quadrupole_coupling_size_MHz": 0.324, "highest_NQR_line_MHz": 0.257}, "Se": {"Vzz_1e21_V_per_m2": 3.64, "asymmetry": 0.74}, "S1": {"Vzz_1e21_V_per_m2": -0.78, "asymmetry": 0.89, "isotope": "33S", "quadrupole_coupling_size_MHz": 1.3, "highest_NQR_line_MHz": 0.733}, "S2": {"Vzz_1e21_V_per_m2": 1.68, "asymmetry": 0.76, "isotope": "33S", "quadrupole_coupling_size_MHz": 2.81, "highest_NQR_line_MHz": 1.54}}}, "structure": {"cell": {"a": 6.632, "b": 3.8, "c": 6.81, "beta": 108.86}, "sites": [["Y", "2m", 0.2378, 0, 0.786], ["Y", "2n", 0.2203, 0.5, 0.2106], ["N", "1a", 0, 0, 0], ["Se", "1f", 0, 0.5, 0.5], ["S", "1e", 0.5, 0.5, 0], ["S", "1g", 0.5, 0, 0.5]], "relaxed_in": "r²SCAN", "starting_structure": "a calculated one from the Alexandria database"}, "ground_state": {"method": "r²SCAN", "program": "dft", "energy_above_hull_meV_per_atom": 82, "magnetic_order": "none"}, "notes_on_the_results": {"notes": ["By Löwdin's projections, N's p orbital along the axis of Vzz holds 1.42 electrons, and the two across it 1.41 each on average. These counts move charge from anions to cations, so they compare only between sites with like neighbours, and to about 0.03 electron. In our tests an imbalance of under 0.2 electron followed the gradient poorly.", "Where the asymmetry is near 1, Vzz's sign and axis say little."]}, "run_times": {"this_property": ["r²SCAN single point with electric field gradients, 2 runs (8 atoms): 12 s (1,152 k-points) and 30 s (2,376 k-points) on 16 vCPUs (AMD EPYC).", "r²SCAN single point (8 atoms, 560 k-points): 12 s on 16 vCPUs (AMD EPYC).", "Together these used 14 vCPU-minutes."]}}